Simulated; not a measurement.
{"formula": "CdSiAs2", "space_group": "I-42d", "property": "the electronic and static permittivities, Born charges and optical vibrations at Γ", "method": {"name": "the dielectric response, starting from the crystal as relaxed in B3LYP", "program": "our DFT code", "run_in": "B3LYP", "by_quantity": ["birefringence: B3LYP, of the electrons alone, at long wavelengths; in size", "refractive index: B3LYP, of the electrons alone, at long wavelengths"], "in_general": "Perturbation theory gives the electronic permittivity and, except in most magnets, the Born charges. Where it can't take the ground state's functional, another stands in. Harmonic vibrations give the ions' part. Against measurements, r²SCAN's electronic permittivity was typically 5% off (HSE06's 2%), at worst 31% high or 66% low, and the top frequency 3%. Across 120 crystals, r²SCAN's static permittivity was typically 4% off below 20, and 21% above. Our DFT code gives the electrons' response and force constants. A repeat uses VASP. Our own scripts take slopes where runs give only forces or Berry phases, impose symmetry and sum rules, find the modes, and apply Gonze and Lee's formulas.", "caveats": ["Our DFT code calculated the response to a field and the vibrations at Γ by perturbation theory in B3LYP, for the relaxed crystal. The force constants come from a coarser k-mesh than usual, and are corrected by the change that r²SCAN shows between the two. The field's k-mesh was a little too coarse. So the response is corrected by two thirds of the change that r²SCAN shows from that mesh to a converged one, since HSE06's electronic permittivity changed by about that share in our tests.", "Those differ slightly, which adds to the error of any difference between the runs, and can by itself fail a check."]}, "structure": {"cell": {"a": 5.991, "c": 11.175}, "sites": [["Cd", "4a", 0, 0, 0], ["Si", "4b", 0, 0, 0.5], ["As", "8d", 0.291, 0.25, 0.125]], "relaxed_in": "B3LYP", "starting_structure": "a calculated one from the Materials Project"}, "values": {"electronic_permittivity": 11.14, "static_permittivity": 13.8, "refractive_index": 3.337, "birefringence": 0.004, "lowest_optical_vibration_at_Γ_in_cm⁻¹": 56, "highest_vibration_at_Γ_without_the_longitudinal_shift_in_cm⁻¹": 373, "highest_vibration_at_Γ_with_the_longitudinal_shift_in_cm⁻¹": 386}, "notes_on_the_results": {"notes": ["Our DFT code calculated the response to a field and the vibrations at Γ by perturbation theory in B3LYP, for the relaxed crystal. The force constants come from a coarser k-mesh than usual, and are corrected by the change that r²SCAN shows between the two. The field's k-mesh was a little too coarse. So the response is corrected by two thirds of the change that r²SCAN shows from that mesh to a converged one, since HSE06's electronic permittivity changed by about that share in our tests. Uncorrected, its mean is 10.95.", "Electronic permittivity ε∞, with the ions held: 11.13 in the plane of a and b and 11.15 along c, with a mean of 11.14. Well below the gap and above the vibrations, the mean gives a refractive index of 3.337, and the birefringence is 0.004, with the higher index for a field along c.", "Born charges in e, as means over directions: Cd +2.31 (principal values +1.92, +2.50 and +2.50), Si +1.92, As −2.11.", "Static permittivity, with the ions free and the cell held: 14.0 in the plane of a and b and 13.4 along c, with a mean of 13.8. Of the 2.68 that the ions add to the mean, 0.70 comes from the vibration at 116 cm⁻¹ (kinetic energy 48% As, 38% Cd and 15% Si), 0.51 from that at 373 cm⁻¹ (81% Si and 19% As) and 0.40 from that at 174 cm⁻¹ (64% As and 26% Cd). The lowest vibration that adds 0.1 or more is at 84 cm⁻¹ (45% Cd, 38% As and 17% Si), and adds 0.21. The polar vibrations' mean frequency, weighted by what each adds and taken over inverse squares, is 150 cm⁻¹. That leaves out those under 84 cm⁻¹, which together add only 0.10.", "Optical vibrations at Γ, without the longitudinal shift, in cm⁻¹: 56* (×2), 79, 84*, 116* (×2), 174* (×2), 180, 186* (×2), 187, 198*, 210, 210, 349* (×2), 351*, 365, 373* (×2). Those marked * are infrared-active. The lowest one's kinetic energy is 68% Cd and 31% As, and the highest one's 81% Si and 19% As. With the field that a long polar wave brings, the highest frequency in any direction is 386 cm⁻¹."]}, "run_times": {"this_calculation": ["Our DFT code, B3LYP DFPT Γ-point phonons with their ground state (8 atoms, 32 k-points): 7.0 min on 16 vCPUs (Intel Xeon).", "Our DFT code, r²SCAN DFPT Γ-point phonons with their ground state (8 atoms, 32 k-points): 27 s on 4 vCPUs (AMD EPYC).", "Our DFT code, r²SCAN DFPT Γ-point phonons with their ground state (8 atoms, 200 k-points): 43 s on 16 vCPUs (AMD EPYC).", "Our DFT code, B3LYP single point (8 atoms, 36 k-points): 27 s on 16 vCPUs (AMD EPYC).", "Our DFT code, B3LYP DFPT permittivity and Born charges with their ground state (8 atoms, 36 k-points): 6.0 min on 16 vCPUs (Intel Xeon).", "Our DFT code, B3LYP DFPT permittivity and Born charges with their ground state (8 atoms, 6×6×6 k-mesh): 27 min on 32 vCPUs (Intel Xeon).", "Our DFT code, r²SCAN DFPT permittivity and Born charges with their ground state (8 atoms, 36 k-points): 1.7 min on 4 vCPUs (AMD EPYC).", "Our DFT code, r²SCAN DFPT permittivity and Born charges with their ground state (8 atoms, 6×6×6 k-mesh): 3.6 min on 16 vCPUs (Intel Xeon).", "Our DFT code, r²SCAN DFPT permittivity and Born charges with their ground state (8 atoms, 200 k-points, further k-points of its own for the field's response): 32 s on 16 vCPUs (Intel Xeon).", "Together these used 20 vCPU-hours."]}}